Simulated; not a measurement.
{"property": "core-level binding energies and their shifts (XPS)", "surface": "bare CoSi₂(111), ending in a Si–Co–Si trilayer", "species": "HCHO (formaldehyde), adsorbed whole. Its O is bonded to 1 Co and 1 Si of the surface; its C is bonded to 1 Si of the surface.", "structure_from": "r²SCAN+rVV10 in our DFT code relaxed it, after a search with a learned potential. It's the lowest structure found in which the adsorbate stays whole, and its reactions, which may lead lower, weren't searched for. In that functional it lies at -1.60 eV from the clean slab and the free adsorbate.", "series": ["Core levels after adsorption of HCHO on bare silicides and aluminides, changing the compound"], "slab": "The slab was cut from the bulk crystal, with 3 Si–Co–Si trilayers. The lowest is held at the bulk's places. Here its cell has 54 Si, 27 Co, C, O and 2 H in all, on 1.10 nm², which makes 0.91 of the added species per nm².", "definition": "A binding energy is the energy that takes one electron out of that atom's core shell, with the other electrons relaxed and the nuclei held, as in the main line of an X-ray photoelectron spectrum (XPS). It counts from the Fermi level. For a shift from a gas, the clean face's work function is added. A shift is this line less the other, so that a positive one is a higher binding energy. Its initial-state part is the change in the depth of the shell's Kohn–Sham level without a hole, and its final-state part is the rest, which is negative where the hole is better screened. Satellites, multiplets and vibrations are left out.", "method": "Plane-wave PAW DFT in VASP 6.6.1, in r²SCAN, RPBE and PBEsol, all on that one structure, with a cutoff of 450 eV, real-space projectors, Gaussian smearing of 0.15 eV, a shifted 3×3 mesh, and the Coulomb kernel cut off across the vacuum. The PAW files are Si_GW, Co, C, O and H. Each energy is the difference of two self-consistent total energies, with and without the hole (ΔSCF). The hole is spherical and has no spin, and the rest of the core is frozen. The runs have no spin. The electron goes to the Fermi level. Our own classical correction, for a charge and its mirror image with the calculated dipole, takes out the repulsion of the hole's periodic images. Charges are Bader's, from critic2, and count the hole's own. They're only a rough guide to a shift, since a hole makes its atom's basin swell, and the border between two atoms of one element moves easily. So a species' gain of Bader electrons overstates what the hole draws from the slab, most of all where its atom is bonded to the surface. A bond here is a distance within about 0.4 Å of the sum of two covalent radii.", "scale": "The calculation gives only differences, so each functional is made to match one measured line of each element, which no shift depends on: O 1s at 539.9 eV in H2O gas (as given by Ozaki et al., 2016); C 1s at 290.84 eV in CH4 gas (as given by Wang and Chong, 2025); Co 2p3/2 at 778.06 eV from the Fermi level in CoTe₂ (as given by Shelke et al., 2025); Si 2p3/2 at 107.1 eV in SiH4 gas (our estimate from the 107.3 eV that Ozaki et al., 2016 give for Si 2p, which we take for the doublet's centre).", "known_errors": "Our lab check was on faces of metals, clean and with atoms or small molecules. r²SCAN missed 19 measured shifts of the substrate's own top atoms by 0.07 eV on average, or 20% of their mean size (RPBE by 0.06 eV and PBEsol by 0.06 eV), and by 0.1 at most, and had the right sign in 15 of the 15 of 0.2 eV or more. It missed 34 binding energies by 0.20 eV on average, or 0.05% (RPBE by 0.26 eV and PBEsol by 0.27 eV), and by 0.7 at most. In a change of those from one species or surface to another it missed by 0.29 eV, or 23% of the changes' mean size. That met our own marks. It had no case like this one, with such a species on this sort of substrate, so these values' errors may be larger. The scale of Co is set in a metallic crystal, and carries over to other materials less well. On such scales r²SCAN's binding energies of gases were off from measurements by -0.1 to +0.1 eV for Sn, -1.2 to -0.3 eV for Ti, -1.1 to -0.3 eV for Cr, +0.3 to +0.4 eV for Fe and +0.2 to +0.9 eV for Co (at most 0.3%), and no other element was tested. A distance between such a line and another element's has that error too, and shifts between like compounds should be surer. On the molecules by which we chose the PAW files, r²SCAN's shifts differed on average from those of all-electron PySCF, whose whole core relaxes, by 0.03 eV for O (2%; 8 molecules; 0.05 eV in the final-state part alone), 0.05 eV for C (1%; 10 molecules; 0.03 eV in the final-state part alone), 0.04 eV for Co (5%; 2 molecules; 0.17 eV in the final-state part alone) and 0.18 eV for Si (7%; 6 molecules; 0.11 eV in the final-state part alone). In tests on Al, Cu or Ru, a line moved by 0.02 eV on average and 0.07 at most with the holes twice as far apart, at the same coverage (6 holes, in PBEsol); by 0.01 eV on average and 0.02 at most with a finer k-mesh (6 holes, in PBEsol); by 0.04 eV on average and 0.14 at most with a cutoff of 600 eV and exact projectors (6 holes, in r²SCAN). At the top of a tall species the holes' distance moved one by 0.11 eV. No thicker slab of a metal was tested. No shift of a surface species from a free molecule was checked against measurements, and such a one also has the error of the face's vacuum level. The lines are for this coverage, and include the field of the species in the other cells. In three PBEsol tests outside metals, a quarter of the coverage moved a line by 0.14 to 0.37 eV, or 14 to 27% of the species' change to the vacuum level. A line also depends on its structure: bonds 0.02 Å shorter moved one molecule's Hf 4f by 0.22 eV.", "substrate": {"about": "Its own lines are of a hole in a supercell of 81 atoms of the bulk crystal, at the slab's calculated lattice. The scales' crystals have lattices of their own, so even a pure metal's line can differ a little from the one that sets its scale.", "binding_energy_eV": {"Co 2p3/2": {"r²SCAN": 778.54, "RPBE": 778.61, "PBEsol": 778.59}, "Si 2p3/2": {"r²SCAN": 99.39, "RPBE": 99.5, "PBEsol": 99.58}}, "clean_face's_work_function_eV": {"r²SCAN": 5.29, "RPBE": 5.06, "PBEsol": 5.2}, "work_function_with_the_species_in_r²SCAN_eV": 4.89}, "lines": [{"line": "O 1s", "atom": "O1", "which_is": "O in HCHO, bonded to C, and to Si and Co of the surface", "atoms_like_it_with_itself": 1, "bond_lengths_ang": {"C": [1.46], "surface Si": [1.74], "surface Co": [2.02]}, "height_over_the_clean_face's_outermost_heavy_atom_ang": 1.1, "binding_energy_eV": {"r²SCAN": 531.45, "RPBE": 531.47, "PBEsol": 531.67}, "shifts": [{"from": "free HCHO's O bonded to C", "eV": {"r²SCAN": -2.7, "RPBE": -2.93, "PBEsol": -2.74}, "initial-state_part_in_r²SCAN_eV": 1.66, "final-state_part_in_r²SCAN_eV": -4.36}], "in_r²SCAN": {"bader_charge_without_and_with_the_hole_e": [-1.29, -0.82], "species'_gain_of_bader_electrons_with_the_hole": 0.53, "correction_for_the_hole's_images_already_included_eV": 0.0}}, {"line": "C 1s", "atom": "C2", "which_is": "C in HCHO, bonded to 2 H and O, and to Si of the surface", "atoms_like_it_with_itself": 1, "bond_lengths_ang": {"H": [1.09, 1.09], "O": [1.46], "surface Si": [1.99]}, "height_over_the_clean_face's_outermost_heavy_atom_ang": 1.6, "binding_energy_eV": {"r²SCAN": 284.99, "RPBE": 285.02, "PBEsol": 285.1}, "shifts": [{"from": "free HCHO's C bonded to 2 H and O", "eV": {"r²SCAN": -4.35, "RPBE": -4.4, "PBEsol": -4.29}, "initial-state_part_in_r²SCAN_eV": -0.09, "final-state_part_in_r²SCAN_eV": -4.26}], "in_r²SCAN": {"bader_charge_without_and_with_the_hole_e": [-0.1, -0.79], "species'_gain_of_bader_electrons_with_the_hole": 0.55, "correction_for_the_hole's_images_already_included_eV": -0.02}}, {"line": "Co 2p3/2", "atom": "Co3", "which_is": "surface Co bonded to 7 Si, and to O of the species", "atoms_like_it_with_itself": 1, "bond_lengths_ang": {"Si": "2.26 to 2.39", "species O": [2.02]}, "height_over_the_clean_face's_outermost_heavy_atom_ang": -0.7, "binding_energy_eV": {"r²SCAN": 778.15, "RPBE": 778.21, "PBEsol": 778.22}, "shifts": [{"from": "the substrate's own line", "eV": {"r²SCAN": -0.39, "RPBE": -0.39, "PBEsol": -0.37}, "initial-state_part_in_r²SCAN_eV": -0.21, "final-state_part_in_r²SCAN_eV": -0.18}], "in_r²SCAN": {"bader_charge_without_and_with_the_hole_e": [-0.84, -0.59], "correction_for_the_hole's_images_already_included_eV": 0.0}}, {"line": "Si 2p3/2", "atom": "Si4", "which_is": "surface Si bonded to 3 Co, and to O of the species", "atoms_like_it_with_itself": 1, "bond_lengths_ang": {"Co": [2.22, 2.25, 2.39], "species O": [1.74]}, "height_over_the_clean_face's_outermost_heavy_atom_ang": 0.1, "binding_energy_eV": {"r²SCAN": 99.54, "RPBE": 99.62, "PBEsol": 99.73}, "shifts": [{"from": "the substrate's own line", "eV": {"r²SCAN": 0.15, "RPBE": 0.12, "PBEsol": 0.15}, "initial-state_part_in_r²SCAN_eV": 0.21, "final-state_part_in_r²SCAN_eV": -0.06}], "in_r²SCAN": {"bader_charge_without_and_with_the_hole_e": [1.09, 0.37], "correction_for_the_hole's_images_already_included_eV": 0.0}}, {"line": "Si 2p3/2", "atom": "Si5", "which_is": "surface Si bonded to 3 Co and Si, and to C of the species", "atoms_like_it_with_itself": 1, "bond_lengths_ang": {"Co": [2.28, 2.28, 2.36], "Si": [2.57], "species C": [1.99]}, "height_over_the_clean_face's_outermost_heavy_atom_ang": 0.0, "binding_energy_eV": {"r²SCAN": 98.96, "RPBE": 99.08, "PBEsol": 99.19}, "shifts": [{"from": "the substrate's own line", "eV": {"r²SCAN": -0.43, "RPBE": -0.42, "PBEsol": -0.38}, "initial-state_part_in_r²SCAN_eV": -0.32, "final-state_part_in_r²SCAN_eV": -0.11}], "in_r²SCAN": {"bader_charge_without_and_with_the_hole_e": [0.9, -0.09], "correction_for_the_hole's_images_already_included_eV": 0.0}}], "agreement_of_the_functionals": {"shifts_whose_sign_they_agree_on": 5, "shifts_whose_sign_they_disagree_on": 0, "their_mean_span": "0.09 eV, or 5% of the shifts' mean size"}, "clean_face's_top_atoms'_binding_energies_in_r²SCAN_eV": ["Si bonded to 3 Co and 3 Si, 0.0 Å deep: 98.54", "Co bonded to 7 Si, 0.7 Å deep: 778.24", "Si bonded to 4 Co and 3 Si, 1.4 Å deep: 99.23", "Si bonded to 4 Co, 2.9 Å deep: 99.33"], "structure": {"about": "In Å, with z along the outward normal. The atoms with lines are numbered, and the rest of the species and the slab's nearest atoms follow.", "cell_ang": [[11.259, 0.0, 0.0], [-5.629, 9.75, 0.0], [0.0, 0.0, 20.0]], "atoms": ["O1 0.00 0.00 0.00", "C2 1.29 -0.51 0.45", "Co3 0.63 0.58 -1.83", "Si4 -1.23 -0.68 -1.03", "Si5 2.51 -0.65 -1.11", "H 1.15 -1.49 0.92", "H 1.66 0.21 1.18", "Co -1.18 -2.75 -1.81", "Co -3.04 0.44 -1.76", "Si -1.25 1.56 -2.62", "Si 2.53 1.55 -2.58", "Co 4.39 0.45 -1.79", "Co 2.55 -2.79 -1.90", "Si 0.68 2.78 -1.20", "Si 0.66 0.50 -4.12", "Si 0.68 -1.66 -2.61", "Si 4.45 -1.71 -2.58", "Si -3.10 -1.72 -2.61", "Si 0.67 -3.89 -1.20"]}, "run_times": ["the ground state of a slab in VASP, in PBEsol and then RPBE and then r²SCAN (85 atoms): 2,296 s on 16 vCPUs (Intel Xeon).", "a core hole of a slab in VASP, in PBEsol and then RPBE and then r²SCAN, 5 runs (85 atoms): 1,079 to 2,010 s each on 16 vCPUs (AMD EPYC, Intel Xeon)."]}